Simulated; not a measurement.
{"series": "Core levels of the products of the adsorption of single atoms on Ru(0001), with a full layer of H in fcc hollows", "what_changes": "the element", "about": "These values are gathered from the members' own records, and the series may have further members that aren't given here. A pair of members is compared in the methods that have both. The methods disagree on it if two put it in opposite orders, each by more than any stated margin, and it's otherwise too close to tell if one is within that margin. Signs are counted likewise. A percentage is null where the mean size is within the margin. Agreement between methods doesn't show that they're right.", "quantities": [{"quantity": "shift from the substrate's own line, of a surface atom that the species has changed, in eV", "methods_and_checks": ["Plane-wave PAW DFT in VASP 6.6.1, as the difference of total energies with and without a core hole, corrected on a surface for the hole's periodic images. Each functional takes the same structure, which r²SCAN+rVV10 in our DFT code relaxed, mostly from a learned potential's proposal. Each element's binding energies are tied to one measured line, so the functionals' agreement on their size shows little, and it's their changes between members that test them. The runs have a frozen core, and on our test molecules r²SCAN's 2p shifts of Al, Si, P and S were on average 6 to 7% larger than all-electron PySCF's, by up to 0.6 eV, and some metals' were off by as large a share or more. A small shift whose initial- and final-state parts nearly cancel can be off by a larger one. A member with unlike atoms of an element gives the sort that its note names. Unless the quantity names an element, that atom can be of another element from one member to the next, as the one that binds comes first. Outside metals each face has its own zero, its vacuum level, so a change of binding energy between faces includes that of their potentials, and spectra wouldn't show it as it stands. Members can differ in their site and coverage, and their own records have the known errors."], "members": [{"member": "N", "note": "3d5/2 of surface Ru bonded to 2 H and 9 Ru, and to N of the species", "r²SCAN": 0.06, "RPBE": 0.06, "PBEsol": 0.04}, {"member": "O", "note": "3d5/2 of surface Ru bonded to 2 H and 9 Ru, and to O of the species", "r²SCAN": -0.02, "RPBE": -0.01, "PBEsol": -0.02}, {"member": "F", "note": "3d5/2 of surface Ru bonded to 2 H and 9 Ru; its sort is unchecked against measurements", "r²SCAN": -0.25, "RPBE": -0.24, "PBEsol": -0.24}], "agreement": {"margin": 0.1, "all methods": {"on_each_member's_sign": {"agree": 1, "disagree": 0, "too_close_to_tell": 2}, "on_each_pair's_order": {"agree": 2, "disagree": 0, "too_close_to_tell": 1}}, "RPBE against r²SCAN": {"on_each_member's_sign": {"agree": 1, "disagree": 0, "too_close_to_tell": 2}, "on_each_pair's_order": {"agree": 2, "disagree": 0, "too_close_to_tell": 1}, "mean_difference": 0.00667, "mean_absolute_difference_as_percent_of_the_mean_size": 6.1, "mean_absolute_difference_in_changes_between_members_as_percent_of_their_mean_size": 3.2}, "PBEsol against r²SCAN": {"on_each_member's_sign": {"agree": 1, "disagree": 0, "too_close_to_tell": 2}, "on_each_pair's_order": {"agree": 2, "disagree": 0, "too_close_to_tell": 1}, "mean_difference": -0.00333, "mean_absolute_difference_as_percent_of_the_mean_size": 9.1, "mean_absolute_difference_in_changes_between_members_as_percent_of_their_mean_size": 9.7}}}]}